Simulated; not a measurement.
{"title": "Selective deposition: a molecule's loss from a full layer of BuSH [butanethiol] on bare Co(0001), by H₂O [water]", "notation": "A star marks what is bound to the surface. Where an atom or a bond is called the face's, it may be the layer's.", "scope": "Only a few sorts of loss were searched, and “the by-product” is whatever leaves the layer. The co-reactant has to react within the layer. Any that splits elsewhere on the metal and diffuses in is left out. No other isomer of what leaves was searched.", "series": [{"series": "Selective deposition: a molecule's loss from a layer of BuSH [butanethiol] on each surface, by H₂O [water]", "what_changes": "the surface"}, {"series": "Selective deposition: a molecule's loss from a layer of each inhibitor on bare Co(0001), by H₂O [water]", "what_changes": "the inhibitor"}, {"series": "Selective deposition: a molecule's loss from a layer of BuSH [butanethiol] on bare Co(0001), by each co-reactant", "what_changes": "the co-reactant"}], "method": {"slab": "The slab was cut from the bulk crystal, with 4 atomic layers. The lowest 2 are held at the bulk's places. Its pattern was then repeated in a wider cell. It carries a layer of C₄H₉S from BuSH, held by S–Co bonds (BuSH → C₄H₉S* + ½ H₂), with 9 in the cell, or 6.1 per nm². Learned potentials proposed that packing, and it's full by our own criterion. For each sort of loss up to three molecules were tried, from the half that the potential finds better held (or the nearest pairs, for a disulfide), and the easiest is given. A weaker one may go sooner, and the last ones later. For this record DFT relaxed all but the 56 held atoms of the slab's 238 (Co₁₁₂C₃₆H₈₁S₉), in a periodic cell of 13.03 by 13.03 Å at 120° (1.47 nm²) that is 30 Å high.", "dft": "Plane-wave PAW DFT in our DFT code, with a cutoff of 540 eV (around which the plane waves fade out), a 2×2 mesh of k-points shifted from Γ by 0.5 and 0.5 of a step, Gaussian smearing of 0.2 eV and a dipole correction. Each gas is one molecule in a box, at the same cutoff. Structures were converged on r²SCAN+rVV10's own forces, to 0.03 eV/Å unless a doubt says otherwise, by our optimiser, in which a learned potential only chooses the next point. Each energy is then a single point with a search for lower electronic states, magnetic ones included. That search keeps the slab's magnetic order.", "search_for_poses": "The bound state is the lowest unreacted one that the searches for reactions met, so only places near the reacting sites were tried.", "search_for_reactions": "The sorts of reaction were chosen by rule, from the molecule's groups and the face's sites. Each was searched with the potential PET-MAD (PET-MAD-S 1.6, learned from r²SCAN without spin), with D3(BJ) added, from many docked starts at a few sites of each kind, by climbing from half-made bonds and by driving them. DFT followed the likeliest paths of the likeliest sorts, going by their tops and by how firmly their products are held. A product is its own path's, and a lower one may lie at another site. A saddle has a negative curvature in DFT, and was followed down on both sides. No barrier was searched for between the gas, the bound state and a path's own start. A lower path, or another reaction altogether, may exist.", "warnings": "The optimiser's points go through the program's interface for dynamics, which can warn of a trajectory's energy whenever the search jumps to an unrelated structure. A real change of electronic state at a given structure shows against its single point, and is then listed as a doubt.", "states": "All of these are r²SCAN+rVV10's, unless a key names another method. An atom's number is its place in the cell, and a bonded neighbour is any atom within about 1.3 times the sum of the covalent radii, which at a saddle can be a mere contact. Energies count from the surface before the step, with any arriving gas far away. An imaginary wavenumber is from DFT's curvature along a direction that the optimiser's model gave, so its size is a lower limit. Atoms' moments are Hirshfeld's. Where a molecule has no bound empty level, its LUMO is a state of its box. The dipole is the whole cell's, and is positive where its positive end is on top. Lists of vibrations hold the other atoms still, and so can give a smaller imaginary one. Positions are those of the molecule and the atoms that hold it, with the vacuum along +z."}, "known_errors": ["This method's transition states missed our check against measurements: r²SCAN+rVV10 put 18 of 19, mostly of small molecules on silicon and metals, lower against the gas than experiments do, and was off by 0.38 eV on average (76% of their mean size, or 3.7 decades in a rate at 250 °C), and rev-vdW-DF2 by 0.30 eV (59%). A second check judged r²SCAN+rVV10's mean errors by pass marks that we fixed beforehand. Its measurements are mostly of small molecules, and its desorptions mostly of weakly bound ones, near 200 K. The 55 free-energy barriers to desorption from metals were 22% off, mostly too high, which passes, but is no better than guessing one value for all (rev-vdW-DF2 was 30% off, mostly too low, and misses). Without Au and Ag r²SCAN+rVV10's error is 32%, which would miss. The 31 on bare oxides and graphite were 18% off, which passes (rev-vdW-DF2 was 29% off, and misses). The 20 prefactors of desorption were 1.5 decades off, mostly too high, which only just passes, but is no better than guessing one value for all. The 16 free-energy barriers to a first reaction on metals were 26% off, mostly too low, which misses (rev-vdW-DF2 was 26% off, mostly too low, and misses). The 14 free-energy barriers to a layer's decomposition on metals were 51% off, mostly too high, which misses, and is no better than guessing one value for all (rev-vdW-DF2 was 50% off, and misses). The worst was four times too high, in a perfect layer that left its fragments no free site, and 3 more layers gave no value. The 10 chances that a precursor reacts at a collision were 4.2 decades off, too high in 8, which misses, and is no better than guessing one value for all (rev-vdW-DF2 was 4.0 decades off, too high in 8, and misses). About half of those references are our estimates from the dose that saturates a face, whereas the calculation is for its best site. The 12 chances that H₂ or CH₄ reacts at a collision with a metal were 1.6 decades off, too high in 12, which passes (rev-vdW-DF2 was 1.0 decades off, too high in 10, and passes). The 43 full layers' densities were 27% off, which misses. On metals the outcome was right for 42 of 43 molecules that react on heating, and 18 of 27 that leave whole, which misses. Another 5 of its slowest cases hadn't ended. No rate was checked for a precursor of Mo, Ru or Hf, on a native oxide, or for any precursor on a layer.", "Four cases with cobalt's spin, three of them on its oxide, were repeated in VASP as r²SCAN+rVV10 single points. Of their 14 energies, 12 agree within 0.03 eV (by 1% of their mean size, on average). The other two are 0.4 and 1.1 eV higher in VASP (32% and 24%), which kept another spin in the first, and probably another electronic state in the second. Two repeats on the metal didn't finish.", "Outside the rates, energies are electronic ones, extrapolated to no smearing, with no zero-point, thermal or entropy terms and no spin–orbit coupling. They hold for this slab and coverage, and the slab's size wasn't varied for this case.", "The layer is one small, perfect patch, and its neighbours' rearranging adds noise to every energy. A molecule beside a gap, a step or an earlier loss may go much sooner. One that has made further bonds to the face or to its neighbours, which this layer leaves out, may go much later.", "These are calculated steps on ideal slabs, and no forecast of whether or where a film grows, even where the methods agree. A rule that we built on such steps called 22 of 50 published cases of selective deposition rightly (44%), where always saying “no selectivity” gets 25."], "reactions": [{"sort": "the group's replacement by the co-reactant", "equation": "C₄H₉S* + H₂O → BuSH + OH*", "reacting_bonds": {"where_the_path's_search_began": "at a Co atom bonded to nine Co and one S, for the first molecule that was tried", "bonds_to_form": ["H240–S187"], "bonds_to_break": ["O239–H240"], "pairs_that_the_search_drew_together": ["O239–Co93"], "bonds_free_to_break_or_stay": ["S187–Co89", "S187–Co93", "S187–Co94"]}, "outcome": "One saddle was found on the path.", "doubts": ["Some of these results are doubtful; see the notes after them."], "values": [{"quantity": "energy of the highest saddle, from the reactants apart", "eV": {"r²SCAN+rVV10": 1.11, "optB88-vdW": 1.25, "rev-vdW-DF2": 1.29, "RPBE": 2.04}}, {"quantity": "largest rise to a saddle on the path itself", "definition": "The energy of the saddle less that of the adsorbed complex. The path itself starts 0.24 eV above the latter, and no barrier between those two was calculated.", "eV": {"r²SCAN+rVV10": 0.94, "optB88-vdW": 0.83, "rev-vdW-DF2": 0.87, "RPBE": 0.77}, "agreement": "The slab's 3 methods with dispersion span 0.11 eV, or 12% of r²SCAN+rVV10's value."}, {"quantity": "reaction energy with all the products on the surface, from the reactants apart", "eV": {"r²SCAN+rVV10": 0.99, "optB88-vdW": 1.26, "rev-vdW-DF2": 1.34, "RPBE": 2.16}}, {"quantity": "reaction energy with the by-product in the gas, from the reactants apart"}, {"quantity": "desorption energy of the by-product, which includes the surface's relaxation afterwards, with no barrier searched for", "eV": {"optB88-vdW": 1.05, "rev-vdW-DF2": 0.88, "RPBE": -1.4}}], "states": [{"state": "the path's start", "is": "a minimum", "energy_eV": 0.42, "lengths_Å": {"H240–S187": 2.01, "O239–H240": 0.98, "O239–Co93": 2.19, "S187–Co89": 2.38, "S187–Co93": 3.3, "S187–Co94": 2.27}, "other_bonds_since_the_reactants": "Co90–S187 formed"}, {"state": "the saddle", "is": "a saddle", "energy_eV": 1.11, "lengths_Å": {"H240–S187": 1.48, "O239–H240": 1.37, "O239–Co93": 2.05, "S187–Co89": 2.39, "S187–Co93": 2.86, "S187–Co94": 2.28}, "angles_deg": {"O239–H240–S187": 156, "Co89–S187–H240": 102, "Co93–S187–H240": 52, "Co94–S187–H240": 97}, "imaginary_wavenumber_per_cm": 601, "bonded_neighbours_Å": {"Co89": "S187 2.39, 9 Co at 2.40 to 2.51", "Co93": "O239 2.05, 9 Co at 2.33 to 2.54", "Co94": "S187 2.28, 9 Co at 2.41 to 2.51", "S187": "H240 1.48, C186 1.84, Co94 2.28, Co89 2.39", "O239": "H241 0.98, Co93 2.05, Co97 2.19", "H240": "S187 1.48"}, "bader_charges_e": {"Co89": 0.08, "Co93": 0.22, "Co94": 0.1, "S187": -0.4, "O239": -1.17, "H240": 0.34}, "moments_muB": {"cell": 200.87, "Co89": 1.77, "Co93": 1.86, "Co94": 1.7, "S187": 0.03, "O239": 0.06, "H240": -0.01}, "work_function_eV": 3.0, "dipole_e_Å": 1.75, "other_bonds_since_the_reactants": "Co97–O239 formed"}, {"state": "the path's end", "is": "a minimum", "energy_eV": 0.99, "lengths_Å": {"H240–S187": 1.35, "O239–H240": 1.98, "O239–Co93": 1.94, "S187–Co89": 2.46, "S187–Co93": 2.87, "S187–Co94": 2.26}, "bonded_neighbours_Å": {"Co89": "9 Co at 2.40 to 2.47, S187 2.46", "Co93": "O239 1.94, 9 Co at 2.35 to 2.52", "Co94": "S187 2.26, 9 Co at 2.41 to 2.51", "S187": "H240 1.35, C186 1.84, Co94 2.26, Co89 2.46", "O239": "H241 0.97, Co93 1.94, Co97 2.07", "H240": "S187 1.35"}, "bader_charges_e": {"Co89": 0.06, "Co93": 0.24, "Co94": 0.09, "S187": -0.12, "O239": -1.2, "H240": 0.03}, "moments_muB": {"cell": 201.02, "Co89": 1.77, "Co93": 1.88, "Co94": 1.66, "S187": 0.0, "O239": 0.11, "H240": -0.01}, "work_function_eV": 2.96, "dipole_e_Å": 1.78, "other_bonds_since_the_reactants": "Co97–O239 formed"}, {"state": "the surface after the step", "is": "a minimum", "lengths_Å": {"O239–Co93": 1.9}, "bonded_neighbours_Å": {"Co89": "9 Co at 2.37 to 2.47", "Co93": "O239 1.90, 9 Co at 2.37 to 2.59", "Co94": "9 Co at 2.36 to 2.51", "O239": "H241 0.96, Co93 1.90, Co97 2.00, Co92 2.05"}, "bader_charges_e": {"Co89": -0.01, "Co93": 0.21, "Co94": 0.05, "O239": -1.21}, "moments_muB": {"cell": 201.42, "Co89": 1.84, "Co93": 1.86, "Co94": 1.87, "O239": 0.12}, "work_function_eV": 3.15, "cell's_moment_by_method_muB": {"r²SCAN+rVV10": 201.4, "rev-vdW-DF2": 184.5, "optB88-vdW": 183.7, "RPBE": 187.0}, "dipole_e_Å": 1.63, "other_bonds_since_the_reactants": "Co92–O239 and Co97–O239 formed, and Co100–S201 and Co112–S131 parted"}, {"state": "the leaving gas", "is": "a molecule of C₄H₁₀S", "lengths_Å": {"H240–S187": 1.34}, "bonded_neighbours_Å": {"S187": "H240 1.34, C186 1.82", "H240": "S187 1.34"}, "bader_charges_e": {"S187": 0.0, "H240": -0.06}, "homo_lumo_gap_eV": {"r²SCAN+rVV10": 5.38}}], "vibrations_at_its_top": {"method": "r²SCAN+rVV10, harmonic, with imaginary wavenumbers written as negative", "moving_atoms": "C4H11OS", "zero_point_energy_less_the_reactants_eV": -0.03, "wavenumbers_per_cm": [3467, 3134, 3086, 3074, 3051, 3043, 3026, 3012, 3003, 2977, 1496, 1488, 1481, 1469, 1444, 1412, 1394, 1371, 1323, 1309, 1293, 1216, 1200, 1170, 1110, 1068, 1045, 1026, 911, 899, 839, 783, 772, 735, 691, 561, 414, 407, 349, 277, 218, 203, 188, 174, 164, 144, 128, 98, 73, 57, -600]}, "positions_Å": {"the saddle": "Co89 -0.92 2.68 12.00; Co93 1.00 1.07 11.94; Co94 1.38 3.48 12.02; Co97 2.77 -0.52 12.19; C183 0.91 2.72 19.23; C184 1.29 3.54 18.00; C185 0.72 2.94 16.72; C186 1.09 3.74 15.49; S187 0.37 2.95 13.99; H188 1.27 1.70 19.15; H189 1.32 3.15 20.14; H190 -0.18 2.67 19.35; H191 2.38 3.61 17.92; H192 0.92 4.56 18.11; H193 1.09 1.91 16.60; H194 -0.37 2.86 16.79; H195 2.17 3.77 15.32; H196 0.73 4.77 15.52; O239 1.70 0.52 13.79; H240 0.96 1.61 14.15; H241 2.53 0.97 14.03", "the surface after the step": "Co89 -0.92 2.69 11.92; Co92 0.42 -1.35 12.26; Co93 0.90 1.18 11.98; Co94 1.39 3.49 11.94; Co97 2.85 -0.53 12.12; O239 1.42 0.02 13.40; H241 1.43 0.26 14.33"}, "notes_on_the_results": {"doubts": ["The path's start lies 0.42 eV above the reactants apart. No path up to it was converged, so a higher saddle may lie there."]}}], "notes_on_the_results": {"doubts": ["No bound state of the whole molecule was found."]}, "run_times": ["r²SCAN+rVV10 relaxation in our DFT code, with the learned potential PET-OMat choosing the steps, 3 runs (238 atoms): 902 to 2,997 s each on 32 vCPUs (Intel Xeon).", "r²SCAN+rVV10 single point in our DFT code, with a search for lower electronic states, 10 runs (226 to 241 atoms): 492 to 2,057 s each on 32 vCPUs (AMD EPYC, Intel Xeon).", "r²SCAN+rVV10 relaxation of a molecule in our DFT code, with the learned potential PET-MAD choosing the steps, 2 runs (3 to 15 atoms): 14 to 38 s each on 8 vCPUs (AMD EPYC, Intel Xeon).", "r²SCAN+rVV10 single point of a molecule in our DFT code, with a search for lower electronic states, 2 runs (3 to 15 atoms): 15 to 75 s each on 8 vCPUs (AMD EPYC, Intel Xeon).", "search for the step's paths with the learned potential PET-MAD and D3(BJ) (241 atoms): 15,741 s on 32 vCPUs (AMD EPYC).", "r²SCAN+rVV10 search for saddles and their ends in our DFT code, with the learned potential PET-MAD choosing the steps (241 atoms): 11,595 s on 32 vCPUs (AMD EPYC).", "r²SCAN+rVV10 relaxation in our DFT code, with the learned potential PET-MAD choosing the steps, 4 runs (226 to 241 atoms): 945 to 3,267 s each on 32 vCPUs (AMD EPYC, Intel Xeon).", "anneals by molecular dynamics, and relaxations with a learned potential, and not DFT (226 atoms): 74 s on one shared H100.", "rev-vdW-DF2 single point of a molecule in our DFT code, with a search for lower electronic states, 2 runs (3 to 15 atoms): 9 to 21 s each on 8 vCPUs (AMD EPYC).", "optB88-vdW single point of a molecule in our DFT code, with a search for lower electronic states, 2 runs (3 to 15 atoms): 16 to 170 s each on 8 vCPUs (AMD EPYC, Intel Xeon).", "RPBE single point of a molecule in our DFT code, with a search for lower electronic states, 2 runs (3 to 15 atoms): 6 to 113 s each on 8 vCPUs (AMD EPYC, Intel Xeon).", "rev-vdW-DF2 single point in our DFT code, with a search for lower electronic states (238 atoms): 671 s on 32 vCPUs (Intel Xeon).", "optB88-vdW single point in our DFT code, with a search for lower electronic states (238 atoms): 277 s on 32 vCPUs (AMD EPYC).", "RPBE single point in our DFT code, with a search for lower electronic states (238 atoms): 1,109 s on 32 vCPUs (Intel Xeon).", "rev-vdW-DF2 single points on 4 structures in our DFT code, with a search for lower electronic states (241 atoms): 3,724 s on 32 vCPUs (Intel Xeon).", "optB88-vdW single points on 4 structures in our DFT code, with a search for lower electronic states (241 atoms): 4,686 s on 32 vCPUs (Intel Xeon).", "RPBE single points on 4 structures in our DFT code, with a search for lower electronic states (241 atoms): 1,357 s on 32 vCPUs (AMD EPYC).", "r²SCAN+rVV10 force constants by finite differences in our DFT code, 6 runs (226 to 241 atoms): 2,714 to 20,050 s each on 32 vCPUs (AMD EPYC, Intel Xeon).", "r²SCAN+rVV10 force constants by finite differences in our DFT code, 2 runs (3 to 15 atoms): 57 to 1,088 s each on 8 vCPUs (AMD EPYC, Intel Xeon)."]}